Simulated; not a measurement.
{"formula": "LaSi2", "space_group": "I4_1/amd", "property": "core-level shift in X-ray photoemission", "of": {"line": "La 3d", "reference": "fcc lanthanum, in space group 225"}, "method": {"name": "r²SCAN without spin–orbit coupling, with a core electron lifted to the Fermi level on one atom in a supercell of 54 atoms, and the valence electrons relaxed (ΔSCF). Our own script subtracts the reference crystal's result", "program": "VASP 6.6.1", "known_error": "We have set no line of La against a measurement, and it may miss by more than other elements' did. In our tests on 43 lines of metals it missed the measured shifts by 0.3 eV on average, and Pd's and Pt's in intermetallics were about 0.6 too high."}, "notes": ["A real line of La is often split, since a hole can change the filling of the f shell or couple to it, and this gives only one energy for it. The shell needn't screen the hole here as it does in the reference, which can itself shift the line by 1 eV or more. In our tests, a second code's shift was 0.7 eV lower than VASP's for La in LaN, and 1.2 for Ce in CeO₂.", "A positive shift is a higher binding energy than the reference's. The initial-state part is from the level's depth in the ground state, and the screening part is positive where the hole is screened less well than in the reference. Satellites, vibrations and surfaces are left out.", "The level's depth is from the crystal's own cell, and the screening part from two runs of the supercell with the same settings, with the hole and without. There the hole's atom is a species of its own, and the others may have softer PAW files.", "The reference was calculated at its structure as relaxed in r²SCAN."], "caution": "The crystal's structure or ground state is in some doubt; see the notes after the results.", "structure": {"origin_choice": 2, "cell": {"a": 4.381, "c": 13.667}, "sites": [["La", "4a", 0, 0.75, 0.125], ["Si", "8e", 0, 0.25, 0.2897]], "relaxed_in": "r²SCAN", "starting_structure": "a calculated one from the Materials Project"}, "values": {"binding_energy_shift_eV": 0.06, "initial_state_part_eV": -0.24, "screening_part_eV": 0.3, "counted_from": "the Fermi level", "reference_counted_from": "the Fermi level"}, "ground_state": {"method": "r²SCAN", "program": "our DFT code", "energy_above_hull_meV_per_atom": 0, "magnetic_order": "none"}, "notes_on_the_results": {"notes": ["Only the shift is given, since we have no measured line of the reference to set a scale.", "The remaining notes are on the crystal's structure and ground state.", "Learned potentials relaxed some other structures of this formula and put them higher, and DFT didn't calculate them, so one may still be lower."]}, "run_times": {"this_property": ["VASP, r²SCAN ground state with its core levels, 2 runs: 25 s (1 atom, 18×18×18 k-mesh) and 32 s (6 atoms, 800 k-points) on 16 vCPUs (AMD EPYC).", "VASP, r²SCAN ΔSCF core-level binding energy from a ground state and a core-hole run, 2 runs (3×3×3 k-mesh): 32 min (27 atoms) and 2.0 h (54 atoms) on 16 vCPUs.", "Together these used 41 vCPU-hours.", "Its runs, timed or not, include those on its reference."]}}